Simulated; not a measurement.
{"formula": "MoNiRh2", "space_group": "Pmmn", "property": "optical response and colour of a metal", "method": {"name": "r²SCAN", "program": "dft", "known_error": "In our tests on 21 metals, its reflectance near 633 nm missed the measured one by 4 percentage points in the median, but by 19 to 28 in copper, TiN and AuAl₂, and in an earlier test by 38 in VN."}, "notes": ["The spectrum is that of independent particles, without local fields or spin–orbit coupling. The free electrons' damping isn't calculated, but taken as 0.1 eV. The transitions between bands are smeared by 0.1 eV, and their lifetimes, which would smooth peaks and dips, are left out.", "A reflectance is a flat surface's at normal incidence, and the colour is that of its mirror reflection in daylight. They and ε are means over polarisations. The film is free-standing and has that mean ε, and the sunlight is AM1.5G. The sphere is far smaller than the wavelength, and a value for a range is a mean over photon energy.", "The lowest plasmon is taken as the first energy at which ε₁ rises through zero with an ε₂ under 2, or under 5 if that zero is sharp. The strongest peak of energy loss can lie far higher. Over 8 eV ε₁ often grazes zero, so the plasmon can be many eV wide, and another zero could have counted. Its energy hasn't been tested against measurement."], "structure": {"origin_choice": 2, "cell": {"a": 4.242, "b": 5.397, "c": 4.642}, "sites": [["Mo", "2a", 0.25, 0.25, 0.1603], ["Ni", "2b", 0.25, 0.75, 0.1663], ["Rh", "4e", 0.25, 0.0029, 0.6784]], "relaxed_in": "r²SCAN", "starting_structure": "a calculated one from the Alexandria database"}, "values": {"unscreened_plasma_energy_of_free_electrons_eV": 3.72, "least_unscreened_plasma_energy_over_polarisations_eV": 2.98, "polarisation_of_plasmon_and_onset": "along a", "lowest_plasmon_eV": 9.81, "interband_onset_eV": null, "reflectance_percent": {"450 nm": 69, "550 nm": 66, "633 nm": 65, "650 nm": 65}, "permittivity_at_633_nm": {"ε1": 8.4, "ε2": 49}, "interband_ε2": {"0.5 eV": 84, "0.75 eV": 67, "1 eV": 59, "1.25 eV": 48, "1.5 eV": 46, "2 eV": 49, "3 eV": 33, "5 eV": 8.9}, "colour_CIELAB": {"L*": 85, "a*": -1, "b*": -3, "C*": 3}, "sunlight_absorbed_by_an_opaque_piece_percent": 33, "daylight_through_a_10_nm_film_percent": 7, "width_of_hyperbolic_range_eV": 0.0, "absorption_of_a_small_sphere_in_water_um2_per_um3": {"400 to 700 nm": 5.9, "700 to 1350 nm": 2.5}, "mean_interband_ε2_from_800_to_2500_nm": 59}, "ground_state": {"method": "r²SCAN", "program": "dft", "energy_above_hull_meV_per_atom": 0, "magnetic_order": "none"}, "notes_on_the_results": {"notes": ["The free electrons' plasma energy is 3.72 eV (4.4 along a, 3.6 along b and 3.0 along c). The plasmon is given for light polarised along a, where the crystal conducts best. That polarisation's ε₁ first rises through zero at 0.70 eV, but with an ε₂ of 79 that is too damped to count as a plasmon. The lowest zero that is sharp, or has little loss, is the plasmon at 9.81 eV.", "For light polarised along a, the ε₂ of the transitions between bands is already over 1 at 0.3 eV, the lowest energy that is looked at, so no onset is given. A clear window, in which it stays under 1 just above the plasmon, is looked for only where the plasmon lies under 5 eV.", "The absorption of a small sphere of it in water has no strong, clear peak between 0.5 and 5 eV, but rises to 49 μm² per μm³ by 5 eV. The sphere's plasmon needs ε₁ near −3.5 and a small ε₂.", "From 0.98 eV to 1.34 eV, ε₁ is negative for one polarisation and positive for another, and that is the widest of several such stretches. But to count as hyperbolic it has to be larger in size than ε₂ in both, and no such range is 0.05 eV wide. Within that stretch it comes nearest at 1.16 eV, where ε is −11 + 59i along a, 18 + 52i along b and 21 + 48i along c."]}, "run_times": {"this_property": ["r²SCAN single point with independent-particle optics (8 atoms, 560 k-points, 280-point k-mesh for the optics, 142 bands, k·p interpolation between the k-points): 89 s on 4 vCPUs (AMD EPYC)."]}}